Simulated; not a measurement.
{"formula": "Ti4Cr2Si5", "space_group": "Ibam", "property": "altermagnetism and spin splitting", "method": {"name": "r²SCAN", "program": "dft", "known_error": "Its classing of a given order agreed with a second analysis for all 137 antiferromagnets in our tests, so it is as sure as the calculated order and structure."}, "notes": ["The remaining notes are on the crystal's structure and ground state.", "r²SCAN puts the magnetic metals Cr, Fe and Co too low in energy beside many of their compounds, so one that has been made can seem unstable, most of all where that element is among its competing phases.", "r²SCAN can give a metal moments that are too large, or that the real one lacks, and can choose the wrong order."], "values": {"is_altermagnet": false, "largest_spin_moment_within_a_sphere_μB": 1.54, "best_other_order_less_best_altermagnet_meV_per_magnetic_atom": -18}, "structure": {"cell": {"a": 7.718, "b": 16.117, "c": 4.884}, "sites": [["Ti", "8j", 0.1112, 0.1416, 0], ["Ti", "8j", 0.2446, 0.4359, 0], ["Cr", "8g", 0, 0.3093, 0.25], ["Si", "4a", 0, 0, 0.25], ["Si", "8j", 0.0849, 0.5669, 0], ["Si", "8j", 0.2038, 0.7835, 0]], "relaxed_in": "r²SCAN", "starting_structure": "a calculated one from the Alexandria database"}, "ground_state": {"method": "r²SCAN", "program": "dft", "energy_above_hull_meV_per_atom": 18, "magnetic_order": "antiferromagnetic"}, "notes_on_the_results": {"notes": ["In the calculated order, spins are opposed in all of the Cr–Cr pairs at 2.44 Å. The real crystal's pattern can be another.", "It isn't an altermagnet, since a translation takes one spin's atoms to the other's, which makes the two spins' bands the same at every k-point. Of the orders that were searched, the best altermagnet lies 18 meV per Cr higher. That compares the best order of each sort on the structure and k-points of the search's rougher runs, and so leaves out what each gains by relaxing."]}}